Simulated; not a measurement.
{"formula": "FeNi14Ir", "space_group": "Amm2", "property": "Bader charges", "method": {"name": "r²SCAN, with Bader's analysis of the density", "program": "our DFT code", "known_error": "In our tests on over 100 crystals, our DFT code's and VASP's mean charges of an element differed by 0.01 e in the median, and by about 0.3 e at most, in perchlorates, where our DFT code's match a calculation with all the electrons."}, "notes": ["Sites are numbered by element in the order of the structure's list, and are given only where an element's atoms differ by 0.05 e or more.", "A Bader charge is not an oxidation state: in a salt it's usually smaller, and in an alloy it also counts how the atoms share the space.", "Our own script averages the atoms' charges, and gives any maximum of the density on a bond between two like atoms of a non-metal or metalloid to those atoms.", "Electrons between the atoms, as in an electride, count as an atom's unless the density has a maximum there.", "The values leave out spin–orbit coupling.", "The remaining notes are on the crystal's structure and ground state.", "r²SCAN puts the magnetic metals Cr, Fe and Co too low in energy beside many of their compounds, so one that has been made can seem unstable, most of all where that element is among its competing phases.", "r²SCAN can give a metal moments that are too large, or that the real one lacks, and can choose the wrong order."], "structure": {"cell": {"a": 8.131, "b": 4.985, "c": 8.637}, "sites": [["Fe", "2a", 0, 0, 0], ["Ni", "2b", 0.5, 0, 0.168], ["Ni", "2b", 0.5, 0, 0.6674], ["Ni", "4c", 0.2516, 0, 0.8356], ["Ni", "4c", 0.2535, 0, 0.3336], ["Ni", "4d", 0, 0.2491, 0.2493], ["Ni", "4e", 0.5, 0.2507, 0.9167], ["Ni", "8f", 0.2541, 0.247, 0.085], ["Ir", "2a", 0, 0, 0.4992]], "relaxed_in": "r²SCAN", "starting_structure": "a calculated one from the Alexandria database"}, "values": {"mean_charges_e": {"Fe": 0.59, "Ni": 0.01, "Ir": -0.69}, "charges_of_unlike_sites_e": {"Ni1": -0.05, "Ni2": 0.01, "Ni3": 0.01, "Ni4": 0.06, "Ni5": 0.0, "Ni6": -0.02, "Ni7": 0.01}, "mean_basin_volumes_Å3": {"Fe": 9.7, "Ni": 10.7, "Ir": 15.9}}, "ground_state": {"method": "r²SCAN", "program": "our DFT code", "energy_above_hull_meV_per_atom": 33, "magnetic_order": "ferromagnetic"}, "run_times": {"this_property": ["Our DFT code, r²SCAN single point with Bader charges (16 atoms, 1,296 k-points, spin-polarised): 8.9 min on 16 vCPUs (Intel Xeon)."]}}